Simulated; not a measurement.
{"formula": "YAsOSe2", "space_group": "P4/nmm", "property": "Seebeck coefficient against doping and temperature", "of": {"carriers": "holes"}, "method": {"name": "Boltzmann equation at a constant relaxation time, on HSE06's bands with spin–orbit coupling, as our own script fitted them to its levels and r²SCAN's", "program": "The DFT code and BoltzTraP2 26.3.1", "known_error": "In our tests on five undoped semimetals at 300 K, it had the wrong sign in two, and missed the measured coefficients by 8 to 79 μV/K, while it gave another, Fe₂VAl, a false gap of about 1 eV. In later tests with the DFT code on ScAs and WSi₂, whose bands overlap by over 1 eV, it had the right signs, and missed their small coefficients by up to 7 μV/K. In our tests on 16 doped crystals with gaps under 1 eV in r²SCAN, it missed 66 measured coefficients by 20 μV/K in the median, and nine in ten by under 70."}, "notes": ["BoltzTraP2 interpolated the bands from 564 k-points that symmetry leaves distinct, and misses further points near the edges by about 13 meV.", "Each mass is that of one parabolic band with as many holes and the same conductivity or Seebeck coefficient. Those are of the holes alone, and count the undoped crystal's own among them.", "While one sign of carrier conducts, the coefficient depends on how the relaxation time changes with energy, and not on its length. The second set of values has scattering in proportion to the density of states, which in doped crystals missed measurements by more, nearly always falling short, and sometimes had the wrong sign.", "Doping only moves the Fermi level in the static crystal's bands, which is crude at 10²¹ per cm³. Phonon drag and polarons are left out, and whether the crystal can be so doped or so heated isn't calculated."], "caution": "Some of these results are doubtful; see the notes after them.", "structure": {"origin_choice": 2, "cell": {"a": 3.821, "c": 13.956}, "sites": [["Y", "2c", 0.25, 0.25, 0.0819], ["As", "2c", 0.25, 0.25, 0.6376], ["O", "2a", 0.75, 0.25, 0], ["Se", "2c", 0.25, 0.25, 0.3936], ["Se", "2c", 0.25, 0.25, 0.8069]], "relaxed_in": "r²SCAN+rVV10", "starting_structure": "a guess, made by putting other elements into a structure that a learned potential had relaxed, and scaling its cell"}, "values": {"seebeck_coefficient_microvolt_per_K": null}, "ground_state": {"method": "r²SCAN+rVV10", "program": "dft", "energy_above_hull_meV_per_atom": 40, "magnetic_order": "none"}, "notes_on_the_results": {"notes": ["The interpolation misses further points near the edges by about 13 meV, which is more than our check allows. So the figures are only a guide, and aren't counted as this crystal's values.", "The bands are r²SCAN's, corrected by a fit to HSE06's own levels at 36 k-points. Near the edges the fit misses a point that is left out of it by about 3 meV, on average.", "The bands have a gap of 0.22 eV, against a gap of 0.12 eV in r²SCAN with spin–orbit coupling. HSE06 was made self-consistent on a thin k-mesh, which can widen a narrow gap by about 0.05 eV.", "Within 0.3 eV of their top, the valence bands have maxima at a point near k = (0.48, 0, 0) (4 valleys). Here k is in the reciprocal axes of the conventional cell. Valleys with a barrier of under 15 meV between them count as one.", "The undoped crystal's own electrons and holes change the coefficient by 10 μV/K or more up to 10¹⁸ per cm³ at 300 K, up to 10¹⁹ at 600 K and up to 10²⁰ at 900 K, and the second set's often at heavier doping and lower temperature too. Those values, of which some even have their sign reversed, hang on the gap, and on giving electrons and holes the same relaxation time.", "The undoped values hang on the gap, and the coefficient above all on the assumption that electrons and holes have the same relaxation time. At 900 K the two sets disagree even in its sign, so the bands alone don't settle it.", "The values without an axis are for grains of all orientations side by side. It can conduct under 5% as well along c as it does at best, so the coefficient there is of little use, and a few carriers of the other sign can set it.", "The highest power factor is sought among the dopings of 10¹⁷ to 10²¹ per cm³ that give the coefficient the carriers' own sign, and leave the Fermi level within 0.5 eV of the gap. At 300, 600 and 900 K it is still rising at one of those limits. At 300 K its coefficient is under 100 μV/K in size, so the carriers' own conduction of heat would leave a poor thermoelectric.", "The remaining notes are on the crystal's structure and ground state.", "In r²SCAN+rVV10, a gap as narrow as this crystal's is often half the real one, or less."]}, "run_times": {"this_property": ["r²SCAN single point, 2 runs (10 atoms): 10 s (50 k-points) and 14 s (196 k-points) on 4 vCPUs (AMD EPYC).", "r²SCAN single point with band energies, 6 runs (10 atoms, 128 k-points): from 13 s (bands at 25 k-points) to 23 s (bands at 87 k-points) on 4 vCPUs (AMD EPYC), summing to 98 s.", "r²SCAN+SOC single point with band energies, 8 runs (10 atoms, 128 k-points): from 15 s (bands at 88 k-points) to 55 s (bands at 87 k-points) on 16 vCPUs, summing to 4.1 min.", "Gaussian-process model of a hybrid's correction to the bands, 3 runs: 2 s each on 4 vCPUs (AMD EPYC), summing to 6 s.", "HSE06+SOC single point with band energies, 2 runs (10 atoms, 18 k-points, light settings): 66 s (bands at 12 k-points) and 2.2 min (bands at 18 k-points) on 16 vCPUs (Intel Xeon).", "BoltzTraP2, band interpolation and Boltzmann transport (10 atoms, 7 bands, 564 irreducible k-points): 11 s on 4 vCPUs (AMD EPYC).", "BoltzTraP2, band interpolation and search for valleys (10 atoms, 7 bands, 564 irreducible k-points): 10 s on 4 vCPUs (AMD EPYC).", "Together these used 2.1 vCPU-hours."]}}